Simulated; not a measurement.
{"formula": "SrPTe3", "space_group": "P2_1/c", "property": "point defect", "of": {"defect": "As on P's site"}, "method": {"name": "r²SCAN+rVV10 supercell at one k-point, searched from several starting structures in PBEsol, corrected for its size, and set against HSE06's band edges", "program": "VASP 6.6.1, with our DFT code for the band edges and the permittivity, and pydefect 0.10.1 for the correction"}, "notes": ["Charges from +2 to −2 were calculated, in a supercell of 60 atoms whose images lie 11.2 Å apart. There, at one mean-value k-point, away from Γ, VASP relaxed 16 defect structures with PBEsol, and then, with r²SCAN+rVV10, the best at each charge that the defect held. A relaxation stops, often at its first step in the second functional, once it is predicted to gain under 4 meV more in the first or 8 meV in the second, and that gain is counted. One that runs out of steps may have up to 50 meV left. The size correction (after Kumagai and Oba) uses a static permittivity of 11.3 to 13.6 by axis.", "An electron that might trap itself beside it wasn't sought. Only the nearest neighbours are listed, so longer bonds may be left out.", "The remaining notes are on the crystal's structure and ground state.", "The gap in r²SCAN+rVV10 is typically 20 to 30% too narrow, by our tests."], "caution": "Some of these results are doubtful; see the notes after them.", "values": {"stable_charges": null, "transition_levels": null, "formation_energy_with_fermi_level_at_valence_band_top_eV": null, "formation_energy_with_fermi_level_in_mid_gap_eV": null}, "structure": {"cell": {"a": 7.653, "b": 8.181, "c": 12.729, "beta": 124.59}, "sites": [["Sr", "4e", 0.2223, 0.1022, 0.2546], ["P", "4e", 0.1124, 0.6027, 0.0591], ["Te", "4e", 0.1226, 0.1913, 0.9482], ["Te", "4e", 0.2696, 0.715, 0.9503], ["Te", "4e", 0.3774, 0.0102, 0.7705]], "relaxed_in": "r²SCAN+rVV10", "starting_structure": "a calculated one from the Alexandria database"}, "ground_state": {"method": "r²SCAN+rVV10", "program": "our DFT code", "energy_above_hull_meV_per_atom": 32, "magnetic_order": "none"}, "notes_on_the_results": {"notes": ["The band edges are HSE06's, by our DFT code, 1.9 eV apart. Aligned by the mean electrostatic potential, HSE06's valence-band top lies 0.26 eV below r²SCAN+rVV10's, and its conduction-band bottom 0.17 eV above r²SCAN+rVV10's, whose gap is 1.42 eV with the supercell's settings. These values leave out spin–orbit coupling, which narrows the ground state's gap by 0.06 eV. Unless it is said below, a deep level stays put while those edges move, so its depth changes by that edge's shift.", "The defect's levels aren't settled, since at a charge of +2 the whole cell rearranged.", "The study goes on without counting those runs of the defect, so none of the numbers below is settled. That leaves no calculated state at a charge of +2, though one there may be stable. It may lie far lower, so any formation energy below may be far too high, and any charge beyond those that were calculated is a guess. As the Fermi level rises through the gap, the defect's charge goes from 0 to −1, then −2. (0/−1) lies 1.62 eV above the valence-band top and 0.23 eV below the conduction-band bottom. (−1/−2) lies 1.63 eV above the valence-band top and 0.22 eV below the conduction-band bottom.", "At a charge of 0, it has 1 P at 2.38 Å and 3 Te at 2.54 to 2.61 Å, where P had 1 P at 2.26 Å and 3 Te at 2.43 to 2.47 Å. At a charge of −1, with one unpaired electron and 47% of the atoms' spin on two Te and one As, it has 1 P at 2.42 Å and 3 Te at 2.57 to 2.69 Å, where P had 1 P at 2.26 Å and 3 Te at 2.43 to 2.47 Å. At a charge of −2, it has 1 P at 2.51 Å and 3 Te at 2.60 to 2.72 Å, where P had 1 P at 2.26 Å and 3 Te at 2.43 to 2.47 Å, and lies 0.3 Å off the site, and 2 Te atoms have moved 0.6 to 0.7 Å away from the defect's site.", "Formation energy, not settled: 0.23 eV with the Fermi level in mid-gap (0.23 eV at the valence-band top and −0.21 eV at the conduction-band bottom), under the conditions of growth that favour the defect most, with chemical potentials, counted from the elements at 0 K, of −0.02 eV for As and 0.00 eV for P, in equilibrium with elemental P, elemental Te and solid As₂Te₃ from the Materials Project. Where the energy is below zero, the defect would form until it had moved the Fermi level. These energies put the crystal 32 meV per atom above its competing phases of other formulas, so it is taken as level with them, which narrows the chemical potentials' range or fixes them.", "At a charge of −1 the defect can capture a hole from the valence-band top, which frees 1.62 eV. Its luminescence isn't settled, since its levels aren't, so these numbers are only for information. The atoms then move, by 5.0 amu^½ Å in mass-weighted distance, and give 0.21 eV to phonons, so the emission peaks at 1.42 eV. Of that relaxation, 0.04 eV is the correction for the cell's size, mostly for the ions' polarisation beyond it. The motion and its forces are only those within the cell. By the forces that set off that motion, the phonons' mean energy is 13 meV, and so the Huang–Rhys factor is 16. That makes the band 0.12 eV wide at half its height in the cold, and 0.25 eV at 300 K. The two states' parabolas cross 2.4 eV up, which is the classical barrier to capture without light. Any error in HSE06's gap passes into these energies.", "At a charge of +2 at least one starting structure didn't settle, or rearranged the whole cell, and is left out. That near the conduction-band bottom, and at so high a charge, (−1/−2) may not lie in the gap at all, given the error of the correction for the cell's size.", "These further numbers aren't settled. A state at a charge of +2 isn't counted, since the whole cell rearranged. If it is counted, then by r²SCAN+rVV10's own states, at +2, 0, −1 and −2, the uncounted state at a charge of +2 misses being stable by 0.98 eV."], "on_the_method": {"known_error": "This sort of defect wasn't checked systematically, but donors' levels deeper than 0.1 eV were 0.4 eV from measured ones on average, and anion vacancies' 0.6 eV; formation energies were 0.5 eV off for Schottky and Frenkel pairs, nearly all in halides, and a like calculation of neutral oxygen vacancies was 0.8 eV off."}}, "run_times": {"this_property": ["Our DFT code, r²SCAN single point (20 atoms, 18 k-points): 14 s on 4 vCPUs (Intel Xeon).", "Our DFT code, r²SCAN single point (20 atoms, 60 k-points): 16 s on 16 vCPUs (AMD EPYC).", "Our DFT code, r²SCAN single point with band energies, 4 runs (20 atoms): from 18 s (36 k-points, bands at 4 k-points) to 29 s (18 k-points, bands at 70 k-points) on 16 vCPUs, summing to 96 s.", "Our DFT code, r²SCAN single point with band energies (20 atoms, 18 k-points, bands at 8 k-points): 21 s on 4 vCPUs (Intel Xeon).", "Our DFT code, HSE06 single point with band energies (20 atoms, 24 k-points, bands at 6 k-points): 9.5 min on 32 vCPUs (Intel Xeon).", "Our DFT code, r²SCAN DFPT Γ-point phonons, permittivity and Born charges with their ground state (20 atoms, 24 k-points, further k-points of its own for the field's response): 1.8 min on 16 vCPUs (AMD EPYC).", "pydefect, finite-size charge corrections, 17 runs: 2 to 4 s each on 4 vCPUs (AMD EPYC), summing to 41 s.", "Its runs, timed or not, include those on the perfect crystal, and any on an element, but not those behind its hull of competing phases."]}}